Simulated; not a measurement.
{"subject": "ZnO with Nb on 2.78% of the Zn sites (1.2×10²¹ cm⁻³)", "series": ["Dopants on 2.78% of the Zn sites of ZnO (1.2×10²¹ cm⁻³)", "Nb on Zn in ZnO"], "host": {"name": "ZnO", "space_group": "P6_3mc", "conventional_vectors_ang": {"a": [3.235, 0.0, 0.0], "b": [-1.618, 2.802, 0.0], "c": [0.0, 0.0, 5.212]}, "about": "Its lattice was relaxed beforehand in our DFT code, with r²SCAN.", "conduction_edge_at": "Γ", "valence_edge_at": "Γ"}, "cell": {"about": "One neutral dopant in a periodic cell with the undoped lattice, so the dopants form an ordered array, all of them substitutional, with no pairs, clusters or compensating defects. It doesn't show whether so much can be dissolved, or how much of it would be active in a real sample. In particular, one neutral dopant can't form a negative DX centre by taking another's electron.", "formula": "Zn35O36Nb", "nearest_dopants_apart_ang": 9.7, "vectors_ang": [[9.706, 0.0, 0.0], [4.853, 8.406, 0.0], [0.0, 0.0, 10.423]]}, "structure": {"method": "r²SCAN in VASP 6.6.1 (our patched build), on a k-mesh of 3×3×3, through Γ, with our own optimiser. PBEsol first relaxed 7 starts with no symmetry in a cell of 72 atoms: the dopant on its site, with its neighbours moved out or in, with a bond broken in either of two ways, and shaken. r²SCAN then relaxed the lowest few there, each with the symmetry that it nearly had, and the best once more with no symmetry and a bond stretched. That search was repeated in a cell of 32 atoms, where free electrons cost more, and its best form, if new, was tried too. A form with less symmetry is taken only if it's lower by about 0.03 eV. In r²SCAN, a dopant whose valence differs from the replaced atom's began with a moment, and unless one is given lost it, or was lower without it. A hybrid's own relaxation, which wasn't run, might trap a carrier that this leaves free. On a k-mesh of 4×4×4, shifted off Γ, the best form's forces were large, so it was relaxed again there. The other forms' energies are from before that, on the first mesh.", "known_error": "The search can miss a lower form for a dopant with two or more spare electrons. ", "site": "Zn site, beside 4 O", "point_group": "m", "keeps_the_site's_symmetry": false, "dopant's_move_ang": 0.29, "bonds_ang": ["O 1.992", "O 1.992", "O 2.014", "O 2.108"], "moment_bohr_magnetons": 1.74, "the_replaced_atom's_bonds_ang": ["O 1.971", "O 1.971", "O 1.971", "O 1.978"], "atoms_near_the_dopant_ang": ["Nb 0.000 0.000 0.000", "O -0.050 1.959 -0.355", "O 1.672 -1.023 -0.355", "O -1.717 -0.991 -0.358", "O -0.028 -0.016 2.108", "O -0.028 -0.016 -2.736", "Zn -0.037 1.943 -2.403", "Zn 1.664 -1.004 -2.403", "Zn -1.727 -0.997 -2.393", "Zn 1.628 2.843 0.321", "Zn 3.276 -0.012 0.321", "Zn 1.599 -2.906 0.326", "Zn -1.718 2.838 0.326", "Zn -1.666 -2.877 0.320", "Zn -3.324 -0.004 0.320", "Zn -0.035 1.835 2.914", "Zn 1.572 -0.948 2.914", "Zn -1.633 -0.943 2.907", "O 3.173 1.832 -0.345", "O -0.039 -3.749 -0.346", "O -3.266 1.841 -0.346", "O 1.574 2.778 2.277", "O 3.193 -0.026 2.277", "O 1.581 -2.816 2.282", "O -1.648 2.777 2.282", "O -1.648 -2.810 2.277", "O -3.258 -0.022 2.277"], "other_forms": [{"energy_over_it_eV": 0.05, "site": "Zn site, beside 4 O", "point_group": "3m", "keeps_the_site's_symmetry": true, "dopant's_move_ang": 0.26, "bonds_ang": ["O 1.985", "O 1.985", "O 1.985", "O 2.076"], "moment_bohr_magnetons": 1.53}], "notes": ["Another site or form lies close, and the other methods might prefer it."]}, "lattice_strain": {"method": "r²SCAN in VASP 6.6.1 (our patched build): the doped cell's stress, less the undoped cell's and corrected for the plane waves' cutoff and the forces left on its atoms, over the host's stiffness. This is the strain that would free the cell, to first order, averaged over the dopant's orientations. It includes the free carriers' own effect. The bands below are at the undoped lattice, and the gap's further change is the undoped host's under this strain, in r²SCAN.", "known_error": "Against measured lattices, for 17 dopants in Si, Ge, diamond, GaAs, GaSb and two oxides, the median error in the strain over the dopants' density was 0.25 Å³, or 9%, with every sign right, which passed our check. In those oxides, Nb's in SrTiO₃ was 1% too large, and Sn's in In₂O₃ 37% too small. It has no layered host. ", "mean_linear_strain_percent": 0.367, "by_axis_percent": {"across c": 0.647, "along c": -0.193}, "linear_strain_over_the_dopants'_density_ang3": 3.12, "gap's_further_change_eV": -0.006}, "bands": {"method": "Each method is a self-consistent run in VASP 6.6.1 (our patched build) on the structure above, with a Gaussian smearing of 0.08 eV and no spin–orbit coupling. Our own script unfolds its orbitals by projecting them on the host's Bloch states. A doped cell's band edge is where most of the weight of the host's edge state has gone, so the dopant's own states may lie in the gap beyond it. Where the dopant splits degenerate states, an edge or valley is the mean of those that fold onto one k-point of the cell. Changes are from the same cell with no dopant, and an edge's own shift is against the mean potential at the cores of the host's atoms beyond the dopant's neighbours. A share on an atom is that of the weight within all the atoms' spheres. Carriers count as free where over half of their orbital (or 35%, if that gives a whole number of them) lies on the host's few states nearest the edge, or nearly all on its nearest dozen, and the edge itself holds some. Two filled orbitals that share one such state evenly count as one. The plane waves reach 430 eV, with the PAW files Nb_sv, O_GW and Zn_GW. The undoped host's Fermi surface for that many carriers comes from fine k-meshes of its primitive cell, in the same method, at 0 K, and gives the rigid bands' values. The unfolded band's shift and slope at one pair of k-points then give the values with the dopant, and those with the same carriers in a uniform background in its place. Those points lie away from the array's Bragg planes, on HSE06's surface for the nearest of 0.5, 1, 2 or 3 carriers in the cell. An ordered array also slows an orbital just by mixing in the host's states that it folds nearby, as a random alloy wouldn't. So the slope is divided by that which the same mixture of up to 14 of the nearest would have in the rigid bands. The Fermi level and the edges keep the array's repulsion between those states, except among nearly level ones, whose mean is taken. The optical mass is ne²/ε₀ωp², with ωp unscreened, so a measured plasma edge lies lower by about √ε∞. It has no enhancement by phonons. None of these functionals has the carriers' dynamical screening, which narrows a real doped crystal's gap, and only the hybrid has part of their exchange. The absorption edge is the lowest vertical transition that the carriers don't block, whether or not it's allowed, with no excitons or band tails. The band that holds no carriers is taken to shift as its edge does. The array folds host states near the conduction edge onto each other, and the dopant's self-consistent potential mixes them. The scattering potential is the root-mean-square matrix element between those that first become nearly level, about 1.05 eV from the edge and 0.60 Å⁻¹ apart, times the cell's volume. Where a second band is nearly level at the same wavevector, the mean includes the element with it too, which may be zero by symmetry. In the Born approximation the rate of scattering between them goes as its square. It isn't a mobility, and says nothing of scattering between other states. It's left out where the dopant mixes them strongly with further levels. Levels are from the doped cell's valence edge, and their ranges are over the k-points that were run. The dopant's own are the states with over a quarter of their weight on it, within the energies that were looked at.", "known_error": "The masses missed our check against measured plasma energies: for 10 pairs of host and dopant, HSE06's median error was 32%, and the meta-GGAs' 19 to 34%. In HSE06, Mo in In₂O₃ got no mass, and counts as a miss. P in Ge was within 1%, Sn in In₂O₃ about 10% too light, C in GaAs 45% too heavy, and Nb in SrTiO₃ 65% too light. Two labs' masses for Al in ZnO themselves differ by a factor of 1.8. The rise of the absorption edge, or of the Fermi level over the valence edge, missed our check: for 10 donors in oxides and GaN, HSE06's was always above the measured one, by a median of 0.24 eV, or 82%, and the meta-GGAs' by 0.23 to 0.29 eV. It had the right order in 39 of the 41 pairs of one lab's samples that differ by over 0.05 eV. The gap's narrowing by carriers missed our check: for Si in β-Ga₂O₃ and Zn in GaAs, HSE06 gave only about 12% of that inferred from measurements, and the meta-GGAs about 5%. Which of a dopant's carriers are bound, and its own levels, weren't checked against measurements, and one dopant in a cell can't be a mixture of charge states. Mo on 6.25% of In₂O₃'s In sites has no free electrons here in HSE06, though measured Mo-doped films have 2 to 5×10²⁰ cm⁻³. In our tests on F in ZnO and Al in Si, a cutoff of 620 eV with finer grids moved the meta-GGAs' change of gap, Fermi level and mass by at most 1%. For Al in 54 atoms of Si, a finer k-mesh moved HSE06's by 3%, 1% and under 1%. The array's shape matters. For 147 dopants in two shapes of cell, scaled to one concentration, r²SCAN's change of gap differed by a median of 0.012 eV (28% of it), and for one in ten by over 0.04 eV, or more than its own size. Between two shapes of cell, for 120 donors and acceptors in r²SCAN, the dopant's effect on the Fermi level differed by a median of 0.006 eV (2% of its depth), and for one in ten by over 0.04 eV (9%). Its effect on the mass differed by under 4% of the mass for nine in ten. ", "HSE06, a screened hybrid": {"k_mesh": "2×2×2, shifted off Γ", "spin": "It was started with a moment, and the array's moments are all parallel. An edge's level is the two spins' mean.", "outcome": "Each dopant gives 1 free electron to the host's conduction band, or 1.2×10²¹ cm⁻³.", "moment_bohr_magnetons": {"in_the_dopant's_sphere": 1.51, "in_its_neighbours'": 0.09}, "undoped_gap_eV": 2.514, "gap_change_eV": -0.074, "conduction_edge": {"shift_eV": -0.115, "weight_kept_percent": 97, "on_the_dopant_percent": 1.0, "minority_spin_over_majority_eV": 0.13}, "valence_edge": {"shift_eV": -0.042, "weight_kept_percent": 88, "on_the_dopant_percent": 0.1, "minority_spin_over_majority_eV": 0.018}, "free_electrons": {"with_the_dopant": {"fermi_level_above_the_conduction_edge_eV": 1.186, "fermi_level_above_the_valence_edge_eV": 3.626, "absorption_edge's_rise_eV": 1.236, "optical_mass_in_electron_masses": 0.442, "unscreened_plasma_energy_eV": 1.91}, "undoped_in_a_uniform_background": {"gap_change_eV": -0.136, "fermi_level_above_the_conduction_edge_eV": 1.214, "absorption_edge's_rise_eV": 1.219, "optical_mass_in_electron_masses": 0.437, "unscreened_plasma_energy_eV": 1.93}, "undoped_with_rigid_bands": {"fermi_level_above_the_conduction_edge_eV": 1.175, "absorption_edge's_rise_eV": 1.316, "optical_mass_in_electron_masses": 0.447, "optical_mass_by_axis": {"across c": 0.453, "along c": 0.435}, "unscreened_plasma_energy_eV": 1.9, "states_at_the_fermi_level_per_eV_cm3": 1.9e+21}}, "band_at_the_fermi_surface": {"slope_over_the_undoped_band's": 1.01, "with_only_the_seven_nearest_put_down_to_the_array": 1.01, "with_the_array's_own_slowing": 1.01, "weight_kept_percent": 96, "on_the_dopant_percent": 1.7, "mostly_in_its_shell": "d", "on_the_replaced_atom_when_undoped_percent": 1.3}, "scattering_potential_for_electrons_eV_ang3": 30.0, "dopant's_own_levels": [{"shell": "d", "lies": "in the conduction band", "spin": "majority", "mean_eV": 3.12, "range_eV": [3.06, 3.2], "filled_percent": 100, "on_the_dopant_percent": 79}], "energies_looked_at_eV": [-1.1, 5.9]}, "r²SCAN, a meta-GGA": {"k_mesh": "4×4×4, shifted off Γ", "spin": "It was started with a moment, and the array's moments are all parallel. An edge's level is the two spins' mean.", "outcome": "States that aren't host-like lie at the Fermi level and pin it, so each dopant gives about 1.3 free electrons to the host's conduction band, or 1.5×10²¹ cm⁻³. That is our estimate of what the band holds once it has one Fermi level with those states, whose own levels are held fixed. The run's coarse k-mesh counts 1.27. It's more sensitive still to the dopant's bonds, which are r²SCAN's in every method. ", "moment_bohr_magnetons": {"cell": 1.74, "in_the_dopant's_sphere": 1.3, "in_its_neighbours'": 0.08}, "undoped_gap_eV": 1.232, "gap_change_eV": 0.003, "conduction_edge": {"shift_eV": -0.019, "weight_kept_percent": 97, "on_the_dopant_percent": 1.1, "minority_spin_over_majority_eV": 0.028}, "valence_edge": {"shift_eV": -0.022, "weight_kept_percent": 85, "on_the_dopant_percent": 0.1, "minority_spin_over_majority_eV": 0.003}, "free_electrons": {"with_the_dopant": {"fermi_level_above_the_conduction_edge_eV": 1.33, "fermi_level_above_the_valence_edge_eV": 2.565, "absorption_edge's_rise_eV": 1.487, "optical_mass_in_electron_masses": 0.587, "unscreened_plasma_energy_eV": 1.9}, "undoped_with_rigid_bands": {"fermi_level_above_the_conduction_edge_eV": 1.376, "absorption_edge's_rise_eV": 1.535, "optical_mass_in_electron_masses": 0.503, "optical_mass_by_axis": {"across c": 0.51, "along c": 0.489}, "unscreened_plasma_energy_eV": 2.05, "states_at_the_fermi_level_per_eV_cm3": 2.4e+21}, "rigid_bands'_change_with_spin_orbit_coupling": {"fermi_level's_depth_eV": 0.0, "optical_mass_percent": 0}}, "conduction_band_at_the_level_that_one_electron_for_each_dopant_would_reach": {"slope_over_the_undoped_band's": 0.86, "with_only_the_seven_nearest_put_down_to_the_array": 0.86, "with_the_array's_own_slowing": 0.86, "weight_kept_percent": 74, "on_the_dopant_percent": 17.0, "mostly_in_its_shell": "d", "on_the_replaced_atom_when_undoped_percent": 1.2}, "scattering_potential_for_electrons_eV_ang3": 16.0, "dopant's_own_levels": [{"shell": "d", "lies": "in the conduction band", "spin": "majority", "mean_eV": 2.45, "range_eV": [2.33, 2.58], "filled_percent": 86, "on_the_dopant_percent": 76}, {"shell": "d", "lies": "in the conduction band", "spin": "majority", "mean_eV": 4.42, "range_eV": [4.11, 4.77], "filled_percent": 0, "on_the_dopant_percent": 48}], "energies_looked_at_eV": [-1.1, 4.7], "notes": ["The mass with the dopant is rough, and may change much with the cell, since the band keeps only 50% of its weight at the sampled k-points."]}, "TASK, a meta-GGA made for band gaps": {"k_mesh": "4×4×4, shifted off Γ", "spin": "It was started with a moment, and the array's moments are all parallel. An edge's level is the two spins' mean.", "outcome": "Each dopant gives 1 free electron to the host's conduction band, or 1.2×10²¹ cm⁻³.", "moment_bohr_magnetons": {"cell": 2.05, "in_the_dopant's_sphere": 1.56, "in_its_neighbours'": 0.0}, "undoped_gap_eV": 2.069, "gap_change_eV": -0.013, "conduction_edge": {"shift_eV": -0.04, "weight_kept_percent": 97, "on_the_dopant_percent": 1.0, "minority_spin_over_majority_eV": 0.069}, "valence_edge": {"shift_eV": -0.027, "weight_kept_percent": 87, "on_the_dopant_percent": 0.1, "minority_spin_over_majority_eV": 0.004}, "free_electrons": {"with_the_dopant": {"fermi_level_above_the_conduction_edge_eV": 1.126, "fermi_level_above_the_valence_edge_eV": 3.182, "absorption_edge's_rise_eV": 1.246, "optical_mass_in_electron_masses": 0.491, "unscreened_plasma_energy_eV": 1.82}, "undoped_in_a_uniform_background": {"gap_change_eV": -0.068, "fermi_level_above_the_conduction_edge_eV": 1.15, "absorption_edge's_rise_eV": 1.22, "optical_mass_in_electron_masses": 0.458, "unscreened_plasma_energy_eV": 1.88}, "undoped_with_rigid_bands": {"fermi_level_above_the_conduction_edge_eV": 1.139, "absorption_edge's_rise_eV": 1.277, "optical_mass_in_electron_masses": 0.46, "optical_mass_by_axis": {"across c": 0.467, "along c": 0.446}, "unscreened_plasma_energy_eV": 1.88, "states_at_the_fermi_level_per_eV_cm3": 2e+21}}, "band_at_the_fermi_surface": {"slope_over_the_undoped_band's": 0.94, "with_only_the_seven_nearest_put_down_to_the_array": 0.94, "with_the_array's_own_slowing": 0.93, "weight_kept_percent": 82, "on_the_dopant_percent": 10.0, "mostly_in_its_shell": "d", "on_the_replaced_atom_when_undoped_percent": 1.2}, "scattering_potential_for_electrons_eV_ang3": 35.0, "dopant's_own_levels": [{"shell": "d", "lies": "in the conduction band", "spin": "majority", "mean_eV": 2.98, "range_eV": [2.88, 3.06], "filled_percent": 99, "on_the_dopant_percent": 76}, {"shell": "d", "lies": "in the conduction band", "spin": "majority", "mean_eV": 5.25, "range_eV": [4.78, 6.13], "filled_percent": 0, "on_the_dopant_percent": 50}], "energies_looked_at_eV": [-1.1, 5.6], "notes": ["The mass with the dopant is rough, and may change much with the cell, since the band keeps only 67% of its weight at the sampled k-points."]}, "LAK, a meta-GGA made for gaps and bonding": {"k_mesh": "4×4×4, shifted off Γ", "spin": "It was started with a moment, and the array's moments are all parallel. An edge's level is the two spins' mean.", "outcome": "Each dopant gives 1 free electron to the host's conduction band, or 1.2×10²¹ cm⁻³.", "moment_bohr_magnetons": {"cell": 1.89, "in_the_dopant's_sphere": 1.42, "in_its_neighbours'": 0.1}, "undoped_gap_eV": 1.465, "gap_change_eV": 0.034, "conduction_edge": {"shift_eV": 0.008, "weight_kept_percent": 97, "on_the_dopant_percent": 1.0, "minority_spin_over_majority_eV": 0.029}, "valence_edge": {"shift_eV": -0.027, "weight_kept_percent": 86, "on_the_dopant_percent": 0.1, "minority_spin_over_majority_eV": 0.004}, "free_electrons": {"undoped_in_a_uniform_background": {"gap_change_eV": -0.009, "fermi_level_above_the_conduction_edge_eV": 1.185, "absorption_edge's_rise_eV": 1.309, "optical_mass_in_electron_masses": 0.469, "unscreened_plasma_energy_eV": 1.86}, "undoped_with_rigid_bands": {"fermi_level_above_the_conduction_edge_eV": 1.181, "absorption_edge's_rise_eV": 1.315, "optical_mass_in_electron_masses": 0.469, "optical_mass_by_axis": {"across c": 0.475, "along c": 0.458}, "unscreened_plasma_energy_eV": 1.86, "states_at_the_fermi_level_per_eV_cm3": 2e+21}}, "scattering_potential_for_electrons_eV_ang3": 23.0, "dopant's_own_levels": [{"shell": "d", "lies": "in the conduction band", "spin": "majority", "mean_eV": 2.55, "range_eV": [2.41, 2.68], "filled_percent": 93, "on_the_dopant_percent": 72}, {"shell": "d", "lies": "in the conduction band", "spin": "majority", "mean_eV": 4.77, "range_eV": [4.42, 5.12], "filled_percent": 0, "on_the_dopant_percent": 50}], "energies_looked_at_eV": [-1.1, 5.0], "notes": ["We couldn't follow the unfolded band at the sampled k-points, where the dopant mixes strongly with it or another band crosses it, so it's given no Fermi level or mass."]}}, "run_times": ["PBEsol relaxation of a doped cell in VASP, 7 runs (72 atoms): 864 to 1,727 s each on 16 vCPUs (AMD EPYC, Intel Xeon).", "r²SCAN relaxation of a doped cell in VASP, 13 runs (32 to 72 atoms): 1,196 to 8,506 s each on 32 vCPUs (AMD EPYC, Intel Xeon).", "PBEsol relaxation of a doped cell in VASP, 7 runs (32 atoms): 248 to 550 s each on 8 vCPUs (AMD EPYC, Intel Xeon).", "r²SCAN relaxation of a doped cell in VASP, 4 runs (32 atoms): 839 to 2,904 s each on 16 vCPUs (AMD EPYC).", "r²SCAN stress of the doped cell in VASP, 2 runs (72 atoms): 3,587 to 5,669 s each on 32 vCPUs (AMD EPYC, Intel Xeon).", "r²SCAN stress of the undoped cell in VASP (72 atoms): 1,327 s on 16 vCPUs (AMD EPYC).", "r²SCAN bands of the doped cell in VASP (72 atoms): 1,699 s on 32 vCPUs (AMD EPYC).", "r²SCAN bands of the undoped cell in VASP (72 atoms): 397 s on 32 vCPUs (AMD EPYC).", "r²SCAN bands of the undoped cell with carriers in a uniform background in VASP (72 atoms): 631 s on 32 vCPUs (AMD EPYC).", "TASK bands of the doped cell in VASP (72 atoms): 5,554 s on 32 vCPUs (AMD EPYC).", "TASK bands of the undoped cell in VASP (72 atoms): 701 s on 32 vCPUs (AMD EPYC).", "TASK bands of the undoped cell with carriers in a uniform background in VASP (72 atoms): 795 s on 32 vCPUs (AMD EPYC).", "LAK bands of the doped cell in VASP (72 atoms): 3,976 s on 32 vCPUs (Intel Xeon).", "LAK bands of the undoped cell in VASP (72 atoms): 556 s on 32 vCPUs (AMD EPYC).", "LAK bands of the undoped cell with carriers in a uniform background in VASP (72 atoms): 616 s on 32 vCPUs (AMD EPYC).", "HSE06 bands of the doped cell in VASP (72 atoms): 12,271 s on 32 vCPUs (AMD EPYC).", "HSE06 bands of the undoped cell in VASP (72 atoms): 3,887 s on 32 vCPUs (Intel Xeon).", "HSE06 bands of the undoped cell with carriers in a uniform background in VASP (72 atoms): 5,022 s on 32 vCPUs (AMD EPYC)."]}